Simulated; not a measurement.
{"formula": "Eu6OsO12", "space_group": "R-3", "property": "band gap", "method": {"name": "HSE06, without phonons or spin–orbit coupling", "program": "dft", "known_error": "In our one test on a magnet of a 4d or 5d metal HSE06's gap was about 2 eV wider than the measured one, and in 44 magnetic insulators of 3d metals it missed by 0.7 eV on average."}, "notes": ["HSE06 with spin–orbit coupling isn't set up here for magnets.", "Spin–orbit coupling, which is left out, splits a partly filled f shell, and may change this gap markedly.", "Coordinates of k are in the reciprocal axes of the conventional cell.", "The remaining notes are on the crystal's structure and ground state.", "r²SCAN can make the volume of a compound of divalent Eu 5% too small. It also binds trivalent Eu too weakly, by about 0.6 eV for each Eu atom beyond its usual error, in our test against measurement.", "The magnetic orders were compared without spin–orbit coupling, which is strong on Os, and can change which is lowest.", "r²SCAN can give a metal moments that are too large, or that the real one lacks, and can choose the wrong order."], "caution": "Some of these results are doubtful; see the notes after them.", "values": {"band_gap_eV": 1.13, "gap_type": "direct", "valence_top_at": "zone-boundary point k = (0.5, 0, 0.5)", "conduction_bottom_at": "zone-boundary point k = (0.5, 0, 0.5)", "least_direct_gap_eV": 1.13, "band_gap_with_spin_orbit_eV": null}, "structure": {"cell": {"a": 9.911, "c": 9.565}, "sites": [["Eu", "18f", 0.0464, 0.2563, 0.6498], ["Os", "3a", 0, 0, 0], ["O", "18f", 0.0334, 0.2261, 0.402], ["O", "18f", 0.0432, 0.1823, 0.8923]], "relaxed_in": "r²SCAN", "starting_structure": "a guess, made by putting other elements into another crystal's structure, and relaxing or resizing it with learned potentials"}, "ground_state": {"method": "r²SCAN", "program": "dft", "energy_above_hull_meV_per_atom": 0, "band_gap_eV": 0.0, "band_gap_with_spin_orbit_eV": 0.0, "magnetic_order": "ferromagnetic", "kind_of_order_is_decided_in_this_method": false}, "notes_on_the_results": {"notes": ["Both edges belong to the majority spin.", "HSE06's state is the lower of two that were found with the d or f orbitals filled differently, by 15 meV per atom.", "HSE06 can hold up moments and open a false gap in a compound of a 4d or 5d metal that is really a metal, as many ruthenates and molybdates are.", "The structure was relaxed as a metal's, since r²SCAN leaves it no gap.", "The remaining notes are on the crystal's structure and ground state.", "Its Eu has a moment of about 6 μB, which marks it as trivalent, or nearly so. The real trivalent ion has no moment in its ground state, since its orbital moment, which is left out here, cancels its spin. r²SCAN also puts its one empty majority-spin 4f level at or just above the Fermi level, which closes any real gap or makes it far too narrow.", "The magnetic order is undecided, since the lowest states are too close to rank with confidence.", "The Os ions lie on a symmetry axis and, by a rough count from the net moment, may have their d level partly filled, and no run started from a Jahn–Teller distortion that alternates from ion to ion. So r²SCAN could have missed a gap that needs such a distortion, or an order of the orbitals or charges.", "r²SCAN puts europium's filled 4f states too high, which often closes a gap, and then makes its magnetic order unreliable. In that functional the crystal's electrons nearly fill whole bands, so the real one may well be a semiconductor.", "Spin–orbit coupling takes the ground state's density of states at the Fermi level from 0.71 to 0.53 per eV per atom. So large a change may come from a sharp peak, and is then unreliable."]}, "run_times": {"this_property": ["HSE06 single point with band energies (19 atoms, 4×4×4 k-mesh, bands at 7 k-points, spin-polarised): 31 min on 16 vCPUs (Intel Xeon).", "PBEsol+U single point, 3 runs (19 atoms, 3×3×3 k-mesh, spin-polarised): 63 s to 8.4 min each on 4 vCPUs (Intel Xeon), summing to 12 min.", "PBEsol+U search for the lowest filling of the orbitals (19 atoms, 3×3×3 k-mesh, spin-polarised, light settings): 23 min on 4 vCPUs (Intel Xeon).", "PBEsol+U single point, 3 runs (19 atoms, 3×3×3 k-mesh, spin-polarised): 43 to 64 s each on 4 vCPUs (Intel Xeon), summing to 2.6 min.", "HSE06 single point with band energies (19 atoms, 4×4×4 k-mesh, bands at 7 k-points, spin-polarised): 2.3 min on 32 vCPUs (AMD EPYC).", "Together these used 12 vCPU-hours."]}}